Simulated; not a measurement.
{"formula": "GaSiAsSe", "space_group": "P3m1", "property": "infrared spectrum", "method": {"name": "r²SCAN+rVV10, from the harmonic vibrations at Γ and the Born charges, with the response to a field in r²SCAN", "program": "dft", "known_error": "In our tests of r²SCAN on 200 measured infrared and Raman lines of 41 crystals, half of the frequencies were within 1.6% and nine in ten within 7%, soft ones worst, but no intensity was compared with a measurement."}, "notes": ["By symmetry, the optical modes are 3A1 + 3E, seen in both Raman and infrared spectra.", "Only a few kinds of bond are examined in naming a mode's motion, so it may also stretch others.", "The lines are at their harmonic, transverse frequencies. Stability away from Γ wasn't calculated. Intensities are areas, averaged over directions and for a mole of the formula as it's written. A relative one has the largest as 100. Brackets give the direction of the field that is absorbed. Only the main shares of the kinetic energy are given."], "caution": "The crystal's structure or ground state is in some doubt; see the notes after the results.", "values": {"infrared_active_lines": 6, "strongest_line_cm-1": 216, "its_intensity_km_per_mol": 278, "total_intensity_km_per_mol": 471, "highest_polar_longitudinal_frequency_cm-1": 450, "lines": [{"frequency_cm-1": 69, "symmetry": "E (⊥ c)", "relative_intensity": 0, "raman_active": true, "kinetic_energy": "As 44%, Se 21%, Ga 19%"}, {"frequency_cm-1": 145, "symmetry": "A1 (∥ c)", "relative_intensity": 0, "raman_active": true, "kinetic_energy": "As 52%, Se 40%"}, {"frequency_cm-1": 216, "symmetry": "E (⊥ c)", "relative_intensity": 100, "raman_active": true, "kinetic_energy": "Ga 53%, Se 47%"}, {"frequency_cm-1": 266, "symmetry": "A1 (∥ c)", "relative_intensity": 9, "raman_active": true, "kinetic_energy": "Ga 59%, Se 28%"}, {"frequency_cm-1": 372, "symmetry": "E (⊥ c)", "relative_intensity": 60, "raman_active": true, "kinetic_energy": "Si 74%, As 26%", "motion": "stretches Si–As"}, {"frequency_cm-1": 450, "symmetry": "A1 (∥ c)", "relative_intensity": 0, "raman_active": true, "kinetic_energy": "Si 81%", "motion": "stretches Ga–Si"}]}, "structure": {"cell": {"a": 3.72, "c": 7.941}, "sites": [["Ga", "1a", 0, 0, 0], ["Si", "1a", 0, 0, 0.2999], ["As", "1b", "1/3", "2/3", 0.4336], ["Se", "1c", "2/3", "1/3", 0.8538]], "relaxed_in": "r²SCAN+rVV10", "starting_structure": "a calculated one from the Alexandria database"}, "ground_state": {"method": "r²SCAN+rVV10", "program": "dft", "energy_above_hull_meV_per_atom": 39, "magnetic_order": "none"}, "notes_on_the_results": {"notes": ["The Born charges, as means over directions and each element's atoms, are 1.88 for Ga, 0.92 for Si, −0.97 for As and −1.83 for Se. A line's dipole needn't follow from the mean Born charges, since their principal values run from 1.01 to 2.32 for Ga, from 0.15 to 1.31 for Si, from −1.31 to −0.29 for As and from −2.31 to −0.87 for Se.", "The remaining notes are on the crystal's structure and ground state.", "At its size, the gap in r²SCAN+rVV10 is typically 20 to 40% too narrow, by our tests, and can be under half the real one."]}, "run_times": {"this_property": ["r²SCAN+rVV10 finite-difference Γ-point phonons with their ground state (4 atoms, 243 k-points): 19 s on 16 vCPUs (AMD EPYC).", "r²SCAN DFPT permittivity and Born charges with their ground state (4 atoms, 243 k-points, 1,125-point k-mesh for the density and further k-points of its own for the field's response): 61 s on 4 vCPUs (AMD EPYC).", "Together these used 9.1 vCPU-minutes."]}}